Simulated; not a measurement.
{"step": "WOCl4* → WOCl3* + Cl*", "covered_by": "N(CH3)2*, 4 in the cell, or 3.2 a nm²", "face": "tetragonal WSi₂(112)", "about": "Part of a network of reactions for the thermal atomic layer deposition of WSi2 on itself. The slab was cut from the crystal at rev-vdW-DF2's lattice (a = 3.226, c = 7.858 Å), and is 8.4 Å thick, with its lowest 57% of atoms held and Si outermost. In rev-vdW-DF2 it had the lowest surface energy of 19 endings of 9 low-index faces that aren't polar, each in its smallest cell, at chemical potentials midway between those of the film's equilibria with its two neighbouring solids. In rev-vdW-DF2's tests of this slab with Cl, CO and an adatom, a finer k-mesh than the energies' moved an energy of adsorption by up to 0.005 eV (0.3%), a wider cell (where the site was the same) by 0.04 eV (2.4%), and more held layers by 0.09 eV (5.5%), where the percentages are of those energies' mean size. Its outer atoms shift off their symmetric places, in patterns that lie within 0.02 eV a cell of one another. The film is taken to be this form of the crystal, though it may grow in another, or be amorphous.", "method": "Plane-wave PAW DFT in our DFT code. rev-vdW-DF2 made the structures and vibrations, from starts that learned potentials proposed, and r²SCAN+rVV10, optB88-vdW and RPBE are single points on those structures. optB88-vdW is close kin to rev-vdW-DF2, so their agreement shows little. RPBE has no dispersion, so it binds large fragments too weakly, to the slab and to each other. A star marks what is adsorbed. Energies are electronic, with no zero-point energy unless they say so. PET-MAD ran with D3 dispersion. The slab is W24Si60, with its lowest 48 atoms held, in a cell of 1.24 nm² by 27.5 Å, with a dipole correction. Its k-mesh is 2×2 shifted for structures and 3×3 for energies, which are extrapolated from a Gaussian smearing of 0.2 eV. Each energy had a search for lower electronic states. rev-vdW-DF2's also tested for a magnet, and the other methods have spin only where it found one. In a bond or a structure the slab's atoms are marked (s) and the layer's (l), and z is from the slab's highest atom under the layer alone. Atoms count as bonded within 1.22 times the sum of their covalent radii plus 0.1 Å, and hollows of different stacking aren't told apart. Wavenumbers are with the slab held still, so by the reduced mass the stretch of a bond to one of its atoms is too low, by up to about half where that atom is much the lighter. The layer is held still too, so the stretch of a heavy atom's bond to one of its light atoms can be several times too low. The layer's copies are spectators, and whatever the equation names is added to them. Every structure has that same count, which stay whole on the slab but are arranged anew, and its energy is taken against the layer alone, as its own search arranged it, which needn't be the lowest way. What is added can squeeze the spectators into the rest of a small cell, which can cost more than on a wide face at this coverage. Only a metal atom that is added, bare or in a complex, may bond to spectators, and not if one of its ligands is their like. Any other bond to one counts as another species, and so as another step. Whether such a layer would form, or last at a process's temperature, isn't tested here. Each reactant and product is at its lowest found, in a cell of its own with the whole layer. But WOCl4* was sought by landing the free molecule, so a lower form may lie behind a barrier. A path may pass through such a form, and the values still count from the given one.", "the_layer_alone_in_rev-vdW-DF2": {"copies_by_their_bonds": {"N to 1 Si": 4}}, "search": "The learned potential PET-MAD began 18 scans and 40 guesses with the bonds half made, tried tops in 96 further arrangements of the spectators, and refined the lowest. A further search put DFT's top on the clean face among the spectators. Another search began from a low pose of WOCl4* that DFT had relaxed. DFT tried only the lowest few paths, and a lower one may exist. Moves between sites, of the spectators too, are taken to be faster than the step.", "known_errors": ["Against 15 barriers of small molecules on Ru, Rh, Ir and NiAl, derived from measurements (three are those of functionals that match molecular beams, one of them RPBE), the mean absolute error was 0.41 eV (46% of the mean size) in rev-vdW-DF2, 0.50 (55%) in r²SCAN+rVV10, 0.35 (39%) in optB88-vdW and 0.16 (18%) in RPBE. On average rev-vdW-DF2 put the 7 from the gas 0.56 eV (77%) too low, the 5 splittings on the surface 0.29 eV (31%) too low and the 3 recombinations 0.28 eV (22%) too high. In rev-vdW-DF2, 29 differences between them of over 0.2 eV (0.87 on average) were 58% off, and 86% had the right sign. So rev-vdW-DF2 missed our pass mark (0.2 eV and 25%, with differences under 50% off and 85% right in sign). RPBE met it. Trends between faces are barely tested. No measured case had a halogen, a precursor or a large ligand, or was on Mo or a silicide.", "In all 26 whole reactions that were checked against tabulated enthalpies (of metal halides, carbonyls and RuO₄), all four methods put the way from the gaseous precursor to the film too far uphill, by a mean 1.6 to 1.9 eV a molecule (47% to 57% of the mean size). Their spread doesn't show this error, and how it's shared among the steps is unknown.", "That check is of clean faces. Among spectators only two values were checked, water's binding among O on Ru and CO's barrier to burning among O on Rh (with 0.44 of a layer, against the measured 0.5), and the mean absolute error was 0.18 eV (20% of the mean size) in rev-vdW-DF2, 0.33 (37%) in r²SCAN+rVV10, 0.18 (21%) in optB88-vdW and 0.27 (30%) in RPBE. These are too few for a pass.", "A lower arrangement may exist. A fragment that is no step's reactant has seldom had such a start.", "Of 161 random states and tops on covered faces, a search twice as long from another seed found one lower by over 0.1 eV for 29 (18%), by 1.12 eV at most, and only a higher one for 25. It found one for 1 of the 2 that had none.", "In 14 random cases with no spin in the narrower cells, VASP's r²SCAN+rVV10 gave the saddles' heights over their two ends within 0.008 eV of this program's on average (1.0% of their mean size), and 0.04 eV at worst."], "outcome": "The top is a saddle that was converged on DFT's forces, with a negative curvature along its mode. DFT relaxations from its two sides gave the structures before and after it. Those could stop at 0.05 eV/Å, so either may be a shelf and no true minimum.", "top_above_the_reactants_eV": {"covered": {"r²SCAN+rVV10": 1.03, "optB88-vdW": 1.02, "RPBE": 1.03}, "clean": {"rev-vdW-DF2": 0.36, "r²SCAN+rVV10": 0.26, "optB88-vdW": 0.34, "RPBE": 0.36}}, "top_above_the_free_molecule_eV": {"covered": {"r²SCAN+rVV10": -1.42, "optB88-vdW": -1.36, "RPBE": 1.31, "signs": "differ, but only by RPBE's"}, "clean": {"rev-vdW-DF2": -1.96, "r²SCAN+rVV10": -2.3, "optB88-vdW": -2.07, "RPBE": -0.47}}, "rise_of_the_top_from_the_clean_face_eV": {"r²SCAN+rVV10": 0.88, "optB88-vdW": 0.71, "RPBE": 1.78, "signs": "agree"}, "rates": {"about": "By transition-state theory, at kT/h over the highest in free energy of the top and the two sides, with no tunnelling, diffusion or count of equivalent paths. Where two fragments meet, a constant is per site, and is to be multiplied by both coverages. The adsorbate's atoms vibrate harmonically on a rigid slab, with imaginary modes and those under 50 cm⁻¹ raised to that, which understates the entropy of what is loosely bound. They leave out the layer's own vibrations and the entropy of its arrangements. The products apart have no energy here, so no rise to them is counted.", "°C": [200, 300, 400], "forward": {"rev-vdW-DF2_zero_point_change_to_the_top_eV": -0.01, "rev-vdW-DF2_prefactor_over_the_top_at_300_°C_per_s": "5.0e+12", "log10_rate_constant_per_s": {"rev-vdW-DF2": [1.4, 3.4, 4.8], "r²SCAN+rVV10": [1.9, 3.8, 5.1], "optB88-vdW": [1.9, 3.8, 5.1], "RPBE": [1.9, 3.8, 5.1], "range": [0.5, 0.4, 0.3], "range_without_RPBE": [0.5, 0.4, 0.3]}}, "from_the_gas": {"about": "Of an ideal gas that is trapped at every collision, and then either leaves or takes this step, on 15 sites a nm². It assumes a free way to where the path begins, which may be a ready hole in the layer, so the real chance may be orders of magnitude lower.", "collisions_per_site_and_s_at_10_Pa": [4400.0, 4000.0, 3700.0], "log10_chance_per_collision_if_the_way_in_is_free": {"rev-vdW-DF2": [0.0, 0.0, 0.0], "r²SCAN+rVV10": [0.0, 0.0, 0.0], "optB88-vdW": [0.0, 0.0, 0.0], "RPBE": [-19.8, -17.1, -15.3], "range": [19.8, 17.1, 15.3], "range_without_RPBE": [0.0, 0.0, 0.0]}}}, "in_rev-vdW-DF2": {"apart": {"WOCl4*": "W to 1 Si and 1 W; Cl to 1 Si; O to 1 Si"}, "along_the_path": {"before": {"eV_against_the_top_on_the_structures_mesh": -1.06, "parting_W1–Cl2_Å": 2.71, "bonded": "W to 1 Si and 1 W; Cl to 1 Si; O to 1 Si"}, "top": {"eV_against_the_top_on_the_structures_mesh": 0.0, "parting_W1–Cl2_Å": 3.97, "bonded": "W to 2 Si and 1 W; Cl to 1 Si; O to 1 Si"}, "after": {"eV_against_the_top_on_the_structures_mesh": -0.06, "parting_W1–Cl2_Å": 4.23, "bonded": "W to 2 Si and 1 W; Cl to 1 Si and 1 W; O to 1 Si"}}, "at_the_top": {"bonds_to_the_slab_Å": {"W1–Si(s)": [2.48, 3.12], "W1–W(s)": [3.24], "Cl2–Si(s)": [2.14], "O6–Si(s)": [1.74]}, "own_bonds_Å": {"W1–Cl3": 2.33, "W1–Cl4": 2.31, "W1–Cl5": 2.38, "W1–O6": 1.84}, "bader_charge_e": -1.75, "bader_charges_e": {"W1": 1.75, "Cl2": -0.69, "Cl3": -0.5, "Cl4": -0.52, "Cl5": -0.53, "O6": -1.25}, "work_function_eV": {"the_layer_alone": 3.76, "with_it": 4.74}, "wavenumbers_cm-1": "48i 37 64 79 82 104 110 124 132 165 178 227 288 294 342 347 471 663", "to_the_nearest_spectators_Å": ["Cl2–H(l) 2.58", "Cl4–H(l) 2.64", "Cl2–H(l) 2.90"], "structure_Å": "W1 0.00 0.00 1.78; Cl2 2.39 3.15 1.43; Cl3 -1.09 -1.73 2.89; Cl4 -1.30 1.90 1.98; Cl5 0.81 0.58 3.94; O6 1.70 -0.57 1.34; W(s) 0.13 0.86 -1.34; Si(s) 2.34 -0.35 -0.26; Si(s) -1.38 -0.88 -0.09; Si(s) 2.20 1.98 -0.36; H(l) 4.69 3.85 2.34; H(l) -2.54 4.07 2.83; H(l) 3.78 0.89 2.58"}}, "notes": ["On the clean face, the saddle's mode hardly changes the reacting W–Cl distance, so it's mainly another motion, such as a turn, a slide or an approach to the slab.", "In RPBE the reactant lies above the free molecule at this structure, so barriers and rates from that state mean little there."], "doubts": ["The barrier to getting through the layer from the gas has no estimate here, and may be what limits this step.", "Some of these results are doubtful; see the notes after them."], "notes_on_the_results": {"doubts": ["In rev-vdW-DF2 1 of 5 starts of WOCl4* on the clean face didn't stay as they were. The lowest of those became WOCl2* + 2 Cl*, 1.57 eV below the given state, which may be short-lived."]}, "run_times": ["a search for a fragment's layers with the learned potential PET-MAD (165 atoms): 5,395 s on 16 vCPUs (AMD EPYC).", "anneals by molecular dynamics, and relaxations with a learned potential, and not DFT (120 atoms): 59 s on one shared H100.", "relaxations with a learned potential, and not DFT (120 atoms): 2 s on one shared H100.", "rev-vdW-DF2 relaxation of a slab in our DFT code, 5 runs (120 atoms): 262 to 649 s each on 16 vCPUs (AMD EPYC, Intel Xeon).", "rev-vdW-DF2 single point on a slab in our DFT code, with a search for lower electronic states, 4 runs (120 to 126 atoms): 23 to 781 s each on 16 vCPUs (AMD EPYC, Intel Xeon).", "a search for a fragment's poses with the learned potential PET-MAD (90 atoms): 871 s on 16 vCPUs (AMD EPYC).", "a search for a step's saddles with the learned potential PET-MAD, 4 runs (90 to 126 atoms): 1,830 to 4,436 s each on 16 vCPUs (AMD EPYC).", "a search for a fragment's poses among spectators with the learned potential PET-MAD (126 atoms): 629 s on 16 vCPUs (AMD EPYC).", "rev-vdW-DF2 search for a saddle and its ends in our DFT code, with the learned potential PET-MAD choosing the steps, 2 runs (126 atoms): 1,281 to 4,285 s each on 16 vCPUs (AMD EPYC).", "r²SCAN+rVV10 single point on a slab in our DFT code, with a search for lower electronic states, 2 runs (120 to 126 atoms): 191 to 355 s each on 16 vCPUs (AMD EPYC, Intel Xeon).", "optB88-vdW single point on a slab in our DFT code, with a search for lower electronic states, 2 runs (120 to 126 atoms): 64 to 110 s each on 16 vCPUs (AMD EPYC, Intel Xeon).", "RPBE single point on a slab in our DFT code, with a search for lower electronic states, 2 runs (120 to 126 atoms): 39 to 113 s each on 16 vCPUs (AMD EPYC, Intel Xeon).", "rev-vdW-DF2 force constants of an adsorbate by finite differences in our DFT code (126 atoms): 739 s on 16 vCPUs (AMD EPYC)."]}